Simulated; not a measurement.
{"formula": "WO3", "space_group": "P2_1/c", "property": "relaxed structure and ground state", "method": {"name": "MS2", "program": "VASP 6.6.1", "in_general": "The crystal is relaxed with density functional theory in VASP, a plane-wave PAW code, using MS2, a meta-GGA functional, with spin. DFT starts from a learned potential's guess (PET-MAD or PET-OMat) where that lies near the starting structure, and from the starting structure too where the guess goes far. A few collinear magnetic orders are tried wherever a moment survives, and the relaxation keeps the starting symmetry unless such an order lowers it. All this is at 0 K, for perfectly ordered crystals, without zero-point energy, spin–orbit coupling, a Hubbard U or long-range dispersion forces. VASP gives the energies, forces and stresses, and our own optimiser moves the atoms and the cell, with the stress corrected for the finite cutoff. In our tests, runs on one structure settled in states up to 0.17 eV per atom apart, and volumes were up to 8% too small."}, "values": {"volume_Å3_per_atom": 13.56, "density_g_per_cm3": 7.1, "formation_energy_eV_per_atom": -2.131, "band_gap_eV": 1.69, "least_direct_gap_eV": 1.69, "magnetic_order": "none"}, "structure": {"cell": {"a": 7.387, "b": 7.567, "c": 10.69, "beta": 133.44}, "sites": [["W", "4e", 0.0334, 0.0263, 0.2797], ["W", "4e", 0.4729, 0.5245, 0.7192], ["O", "4e", 0.0306, 0.2411, 0.7465], ["O", "4e", 0.2217, -0.0013, 0.9946], ["O", "4e", 0.2326, 0.0204, 0.5055], ["O", "4e", 0.2714, 0.5324, 0.2715], ["O", "4e", 0.2721, 0.5322, 0.7722], ["O", "4e", 0.5175, 0.741, 0.2351]], "relaxed_in": "MS2", "starting_structure": "a measured one from the Crystallography Open Database", "before_relaxation": {"space_group": "P2_1/c", "cell": {"a": 7.306, "b": 7.54, "c": 10.527, "beta": 133.06}, "sites": [["W", "4e", 0.0269, 0.0353, 0.2807], ["W", "4e", 0.4606, 0.5269, 0.7141], ["O", "4e", 0.0219, 0.2432, 0.7318], ["O", "4e", 0.2088, 0.016, 0.9944], ["O", "4e", 0.2219, 0.0383, 0.5046], ["O", "4e", 0.2813, 0.5364, 0.2839], ["O", "4e", 0.2919, 0.535, 0.7894], ["O", "4e", 0.4992, 0.7395, 0.2152]]}}, "measured": ["Measured at an unlisted temperature: a = 7.306 Å, b = 7.540 Å, c = 10.527 Å and β = 133.06° (Loopstra and Rietveld, Acta Crystallographica B 25, 1420, 1969; COD 2106382). The relaxed volume is 2.4% larger. In the measured cell, the relaxed fractional coordinates put every atom within 0.16 Å of its measured place."], "notes_on_the_results": {"notes": ["Relaxed WO₃: space group P2_1/c, 32 atoms in the primitive cell, 13.56 Å³ per atom, 7.10 g/cm³", "Neighbours: W1 and W2 have 6 O at 1.76 to 2.14 Å [WO₆ octahedron, uneven bonds, angles 80 to 100°]. O1, O2, O3 and O6 have 2 W (1 at 1.76 to 1.79 and 1 at 2.05 to 2.14 Å) (165 to 170° apart). O4 and O5 have 2 W at 1.87 to 1.92 Å (161 to 162° apart). The shortest W–W distance is 3.74 Å.", "DFT ends in this structure both from the starting structure and from a learned potential's guess.", "Formation energy: −2.131 eV per atom, from bcc W (space group Im-3m) and O₂ molecules.", "Magnetism: no moments survive from a start with parallel spins.", "Band gap (MS2): 1.69 eV, direct, at Γ."]}, "run_times": {"this_calculation": ["The learned potential PET-MAD, first guess at the structure, which DFT may not use (32 atoms): 19 s on 4 vCPUs (Intel Xeon).", "VASP, MS2 single point, 2 runs (32 atoms, 16 k-points, spin-polarised, light settings): 6.1 to 12 min each on 16 vCPUs (AMD EPYC).", "The learned potential PET-OMat, finite-difference Hessian to precondition DFT's relaxation, 3 runs (32 atoms): 13 to 15 s each on 4 vCPUs (Intel Xeon), summing to 41 s.", "VASP, MS2 relaxation, 3 runs (32 atoms): from 23 min (8 k-points, 11 steps) to 32 min (16 k-points, 10 steps) on 16 vCPUs, summing to 78 min.", "VASP, MS2 single point with band energies (32 atoms, 3×3×3 k-mesh, bands at 51 k-points): 21 min on 16 vCPUs (AMD EPYC).", "Together these used 31 vCPU-hours."]}}